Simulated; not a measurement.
{"formula": "TaCoRhZn", "space_group": "F-43m", "property": "relaxed structure and formation energy", "method": {"name": "r²SCAN", "program": "dft", "known_error": "On magnetic metals in our tests, it missed measured formation enthalpies by 0.08 eV per atom and volumes by 2% on average. Its competing phases and elements may have used any of our builds. Put on one zero, their energies agreed within 0.13 meV per atom in nine of ten, but about one magnetic run in fifty ended in another state."}, "notes": ["A learned potential took the relaxation's first steps, and DFT finished it. No distortion of lower symmetry was looked for, except any that an order of spins or orbitals brings, so the crystal may be unstable against one.", "The values with spin–orbit coupling rest on a further run, with no atom moved and the spins started along c. All the others leave it out.", "The hull is built from a list of measured and predicted phases of these elements, in the same method. Most of those were relaxed by a learned potential and then loosely by DFT, which in a few left the potential's cell as it was.", "In our tests the cohesive energies of 22 transition metals missed by 0.4 eV per atom on average, and a compound carries its elements' errors in proportion.", "The states at the Fermi level are averaged over about 0.1 eV.", "Our list of phases has no other structure of this formula, so none was compared.", "r²SCAN puts the magnetic metals Cr, Fe and Co too low in energy beside many of their compounds, so one that has been made can seem unstable, most of all where that element is among its competing phases. In our tests, the formation energies of CoSb, Co₂P, Zr₂Co, HfCo₂, FeGe, FeSi and Cr₃Si lay about 0.1 to 0.2 eV per atom above measured ones, but those of Pt's alloys with Cr or Fe (CrPt₃, FePt, FePt₃ and Fe₃Pt) lay about as far below."], "caution": "Some of these results are doubtful; see the notes after them.", "values": {"formation_energy_eV_per_atom": -0.407, "energy_above_hull_meV_per_atom": 27, "cohesive_energy_eV_per_atom": 5.31, "band_gap_eV": 0.0, "states_at_fermi_level_per_eV_per_atom": 0.34, "unenhanced_sommerfeld_coefficient_mJ_per_K2_per_mol_of_atoms": 0.79, "density_g_per_cm3": 12.23, "volume_Å3_per_atom": 13.86, "magnetic_order": "antiferromagnetic", "kind_of_order_is_decided_in_this_method": true, "net_moment_μB_per_formula_unit": 0.0, "formation_energy_with_spin_orbit_eV_per_atom": -0.41, "band_gap_with_spin_orbit_eV": 0.0, "states_at_fermi_level_with_spin_orbit_per_eV_per_atom": 0.33, "dimensions_of_bonding": 3, "is_polar": false, "nearest_neighbours_Å": {"Co–Zn": 2.62, "Ta–Rh": 2.62}, "neighbours": {"Ta": "4 Rh at 2.62 Å, 4 Co at 2.62 Å and 6 Zn at 3.03 Å", "Co": "4 Zn at 2.62 Å, 4 Ta at 2.62 Å and 6 Rh at 3.03 Å", "Rh": "4 Ta at 2.62 Å, 4 Zn at 2.62 Å and 6 Co at 3.03 Å", "Zn": "4 Co at 2.62 Å, 4 Rh at 2.62 Å and 6 Ta at 3.03 Å"}, "lowest_mixture_of_other_formulas": [{"formula": "TaCo2Zn", "space_group": "Fm-3m", "share_of_atoms": 0.5, "formation_energy_eV_per_atom": -0.216, "structure_is_from": "the Materials Project"}, {"formula": "TaRh2Zn", "space_group": "I4/mmm", "share_of_atoms": 0.5, "formation_energy_eV_per_atom": -0.652, "structure_is_from": "OQMD"}], "energy_above_that_mixture_meV_per_atom": 27}, "structure": {"cell": {"a": 6.053}, "sites": [["Ta", "4a", 0, 0, 0], ["Co", "4c", 0.25, 0.25, 0.25], ["Rh", "4d", 0.75, 0.75, 0.75], ["Zn", "4b", 0.5, 0.5, 0.5]], "relaxed_in": "r²SCAN", "before_relaxation": {"source": "a calculated one from the Alexandria database", "space_group": "I-4m2", "cell": {"a": 4.063, "c": 6.773}, "sites": [["Ta", "2a", 0, 0, 0], ["Co", "2c", 0, 0.5, 0.25], ["Rh", "2d", 0, 0.5, 0.75], ["Zn", "2b", 0, 0, 0.5]]}}, "notes_on_the_results": {"notes": ["The crystal's relaxation began in space group I-4m2 with 4 atoms in the primitive cell, and ended within 0.03 Å of the higher symmetry of space group F-43m.", "The formation energy is relative to bcc Ta, ferromagnetic fcc Co (lower in r²SCAN than its usual form), fcc Rh and hcp Zn.", "Only some starts reach its moments, and DFT often gives such a metal moments that the real one lacks, so this one's may not be real."]}, "run_times": {"relaxation_and_ground_state": ["The learned potential PET-OMat, first guess at the structure, which DFT may not use (4 atoms): 9 s on 4 vCPUs (AMD EPYC).", "r²SCAN single point, 17 runs: from 7 s (4 atoms, 576 k-points, light settings) to 32 s (8 atoms, 768 k-points, spin-polarised) on 4 vCPUs (AMD EPYC), summing to 4.7 min.", "r²SCAN single point, 2 runs (spin-polarised): 23 s (16 atoms, 144 k-points, light settings) and 29 s (8 atoms, 800 k-points) on 16 vCPUs (AMD EPYC).", "r²SCAN relaxation, 3 runs (4 atoms, 9×9×9 k-mesh, spin-polarised, 4 steps): 17 to 24 s each on 4 vCPUs (AMD EPYC), summing to 65 s.", "r²SCAN relaxation, 7 runs: from 11 s (8 atoms, 360 k-points, spin-polarised, 4 steps) to 50 s (8 atoms, 392 k-points, spin-polarised, 10 steps) on 16 vCPUs (AMD EPYC), summing to 2.5 min.", "r²SCAN single point with band energies (8 atoms, 768 k-points, bands at 193 k-points, spin-polarised): 29 s on 16 vCPUs (AMD EPYC).", "r²SCAN single point with density of states (8 atoms, 245 k-points, 1,960-point k-mesh for the density of states, spin-polarised): 23 s on 16 vCPUs (AMD EPYC).", "r²SCAN+SOC single point with density of states (8 atoms, 245 k-points, 1,960-point k-mesh for the density of states): 51 s on 16 vCPUs (AMD EPYC).", "Together these used 1.8 vCPU-hours."]}}